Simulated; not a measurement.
{"formula": "YNiRuB2", "space_group": "I-4m2", "property": "optical response and colour of a metal", "method": {"name": "r²SCAN", "program": "dft", "known_error": "In our tests on 21 metals, its reflectance near 633 nm missed the measured one by 4 percentage points in the median, but by 19 to 28 in copper, TiN and AuAl₂, and in an earlier test by 38 in VN."}, "notes": ["The spectrum is that of independent particles, without local fields or spin–orbit coupling. The free electrons' damping isn't calculated, but taken as 0.1 eV. The transitions between bands are smeared by 0.1 eV, and their lifetimes, which would smooth peaks and dips, are left out.", "A reflectance is a flat surface's at normal incidence, and the colour is that of its mirror reflection in daylight. They and ε are means over polarisations. The film is free-standing and has that mean ε, and the sunlight is AM1.5G. The sphere is far smaller than the wavelength, and a value for a range is a mean over photon energy.", "The lowest plasmon is taken as the first energy at which ε₁ rises through zero with an ε₂ under 2, or under 5 if that zero is sharp. The strongest peak of energy loss can lie far higher. Over 8 eV ε₁ often grazes zero, so the plasmon can be many eV wide, and another zero could have counted. Its energy hasn't been tested against measurement."], "structure": {"cell": {"a": 3.67, "c": 9.578}, "sites": [["Y", "2a", 0, 0, 0], ["Ni", "2c", 0, 0.5, 0.25], ["Ru", "2d", 0, 0.5, 0.75], ["B", "4e", 0, 0, 0.3527]], "relaxed_in": "r²SCAN", "starting_structure": "a calculated one from the Alexandria database"}, "values": {"unscreened_plasma_energy_of_free_electrons_eV": 4.12, "least_unscreened_plasma_energy_over_polarisations_eV": 3.68, "polarisation_of_plasmon_and_onset": "along c", "lowest_plasmon_eV": 14.76, "interband_onset_eV": null, "reflectance_percent": {"450 nm": 45, "550 nm": 51, "633 nm": 51, "650 nm": 50}, "permittivity_at_633_nm": {"ε1": 4.1, "ε2": 21}, "interband_ε2": {"0.5 eV": 28, "0.75 eV": 42, "1 eV": 23, "1.25 eV": 16, "1.5 eV": 18, "2 eV": 20, "3 eV": 12, "5 eV": 7.0}, "colour_CIELAB": {"L*": 76, "a*": -2, "b*": 5, "C*": 5}, "sunlight_absorbed_by_an_opaque_piece_percent": 47, "daylight_through_a_10_nm_film_percent": 24, "width_of_hyperbolic_range_eV": 0.0, "absorption_of_a_small_sphere_in_water_um2_per_um3": {"400 to 700 nm": 16, "700 to 1350 nm": 6.9}, "mean_interband_ε2_from_800_to_2500_nm": 26}, "ground_state": {"method": "r²SCAN", "program": "dft", "energy_above_hull_meV_per_atom": 21, "magnetic_order": "none"}, "notes_on_the_results": {"notes": ["The free electrons' plasma energy is 4.12 eV (3.7 across c and 4.9 along c). The plasmon is given for light polarised along c, where the crystal conducts best. That polarisation's ε₁ first rises through zero at 1.59 eV, but with an ε₂ of 11 that is too damped to count as a plasmon. The lowest zero that is sharp, or has little loss, is the plasmon at 14.76 eV.", "Up to 8 eV, the mean ε₂ of the transitions between bands has local peaks of 43 at 0.7 eV and 11 at 5.3 eV. For light polarised along c, the ε₂ of the transitions between bands is already over 1 at 0.3 eV, the lowest energy that is looked at, so no onset is given. A clear window, in which it stays under 1 just above the plasmon, is looked for only where the plasmon lies under 5 eV.", "At 633 nm, depending on the polarisation, it reflects 53% across c and 48% along c, a contrast of 5 points.", "Between 0.5 and 5 eV, a small sphere of it in water absorbs with its most prominent peak at 4.76 eV, where its cross-section for each volume is 53 μm² per μm³ and ε is −0.55 + 6.2i for the polarisation that absorbs most. The sphere's plasmon needs ε₁ near −3.5 and a small ε₂.", "From 5.76 eV to 7.26 eV, ε₁ is negative for one polarisation and positive for another, and that is the widest of several such stretches. But to count as hyperbolic it has to be larger in size than ε₂ in both, and no such range is 0.05 eV wide. Within that stretch it comes nearest at 5.89 eV, where ε is 1.0 + 5.5i across c and −1.7 + 8.6i along c."]}, "run_times": {"this_property": ["r²SCAN single point with independent-particle optics (5 atoms, 864 k-points, 63 bands, k·p interpolation between the k-points): 42 s on 4 vCPUs (AMD EPYC)."]}}